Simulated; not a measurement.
{"formula": "BaS2", "space_group": "C2/c", "property": "large polarons", "method": {"name": "r²SCAN+rVV10, by Fröhlich's model and Feynman's solution of it, from the band masses, the Born charges and the vibrations at Γ, with the response to a field in r²SCAN", "program": "dft", "known_error": "In our tests on six simple semiconductors and halides, the electrons' coupling lay within 20% of the value that follows from measurements in five (listed by Devreese, arXiv:cond-mat/0004497) and was half of it in CuCl (whose measured phonon we took from memory), and holes, edges of d or f bands and compounds of Pb, Bi or Po weren't tested."}, "notes": ["Masses are in electron masses, at the polar phonons' energy from each band edge, and α is the Fröhlich coupling. The model leaves out short-range forces, which can trap a carrier whatever its α.", "Here k is in the reciprocal vectors of the cell that is given.", "The remaining notes are on the crystal's structure and ground state.", "The gap in r²SCAN+rVV10 is typically 20 to 30% too narrow, by our tests."], "caution": "The crystal's structure or ground state is in some doubt; see the notes after the results.", "structure": {"cell": {"a": 9.302, "b": 4.739, "c": 9.03, "beta": 118.32}, "sites": [["Ba", "4e", 0, 0.1437, 0.25], ["S", "8f", 0.1612, 0.353, 0.0221]], "relaxed_in": "r²SCAN+rVV10", "starting_structure": "a measured one from the Crystallography Open Database"}, "values": {"electron_frohlich_coupling": null, "electron_polaron_binding_meV": null, "electron_polaron_mass_m_e": null, "hole_frohlich_coupling": 3.87, "hole_polaron_binding_meV": 98, "hole_polaron_mass_m_e": 5.6, "mean_longitudinal_polar_phonon_meV": 24}, "ground_state": {"method": "r²SCAN+rVV10", "program": "dft", "energy_above_hull_meV_per_atom": 6, "magnetic_order": "none"}, "notes_on_the_results": {"notes": ["ε∞ is 4.71 and ε₀ is 9.16, and 1/ε∞ − 1/ε₀, as a mean over directions, is 0.104. The longitudinal polar modes that screen most lie between 14 and 27 meV.", "Electrons, at the zone-boundary point k = (1, 0, 0): the conductivity mass is 0.50, and α uses ⟨√m⟩² = 0.62. Summed over the polar modes, α is 2.04, and with a mean phonon of 24 meV the length √(ħ/2mω) is 16.0 Å. The polaron is bound by 50.5 meV, and its mass is 0.82. With the band's anisotropy, the coupling adds to the polaron's mass, to first order, as α = 2.58 would in a round band. By direction and band, the masses run from about 0.22 to 3.2 or more, so one mass stands for them only roughly. The conductivity mass and the polaron's mass are unsure, since they depend on how the band is interpolated and averaged between the calculated directions. None of these numbers for the electrons counts as a value, since in r²SCAN+rVV10 another valley at the zone-boundary point k = (0.5, 0.5, −0.5), or a flat stretch of the band, lies within 0.05 eV of their edge, and the model leaves that out.", "Holes, at the zone-boundary point k = (0.5, 0.5, −0.5): the conductivity mass is 1.6, and α uses ⟨√m⟩² = 2.2. Summed over the polar modes, α is 3.87, and with a mean phonon of 24 meV the length √(ħ/2mω) is 8.5 Å. The polaron is bound by 98.5 meV, and its mass is 5.6. With the band's anisotropy, the coupling adds to the polaron's mass, to first order, as α = 5.22 would in a round band. By direction and band, the masses run from about 0.70 to 14 or more, so one mass stands for them only roughly. Another valley at Γ, 0.13 eV further from the gap, is left out.", "Each band within 0.12 eV of an edge is calculated out to 0.4 Å⁻¹ from it, and interpolated smoothly between the calculated directions. The conductivity mass is from the carriers' mean squared speed in those bands, by Boltzmann's weights. Their kT is set to two fifths of the phonons' energy, so that a parabolic band's current would be carried at that energy.", "For the coupling and the range of masses, a band is taken as a parabola in each direction, which understates α and the polaron's mass where it flattens further out. Where it doesn't reach the phonons' energy, the parabola is fitted where it comes nearest to that, and is rough. In the coupling, a split-off band counts by its Boltzmann factor at 300 K, or is left out if it's over 0.04 eV away and flat in some direction. A polaron's mass is the conductivity mass times the factor that Feynman's whole solution gives for the ellipsoid that best fits its band.", "The remaining notes are on the crystal's structure and ground state.", "Learned potentials relaxed some other structures of this formula and put them higher, and DFT didn't calculate them, so one may still be lower."]}, "run_times": {"this_property": ["r²SCAN+rVV10 finite-difference Γ-point phonons with their ground state (6 atoms, 98 k-points): 25 s on 16 vCPUs (AMD EPYC).", "r²SCAN DFPT permittivity and Born charges with their ground state (6 atoms, 98 k-points, 98-point k-mesh for the density and further k-points of its own for the field's response): 14 s on 16 vCPUs (AMD EPYC).", "r²SCAN+rVV10 single point with band energies, 8 runs (6 atoms, 64 k-points): from 5 s (bands at 22 k-points) to 56 s (bands at 190 k-points) on 4 vCPUs, summing to 1.7 min.", "r²SCAN+rVV10 single point with band energies (6 atoms, 64 k-points, bands at 189 k-points): 7 s on 16 vCPUs (AMD EPYC).", "Together these used 19 vCPU-minutes."]}}